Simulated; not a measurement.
{"step": "Ru(C6H6)(chd)* + O* → Ru(chd)* + cyclo[CH(O)CHCHCHCHCH]*", "abbreviations": {"chd": "1,3-cyclohexadiene, C6H8", "C6H6": "benzene, C6H6"}, "face": "Ru(10-15)", "about": "Part of a network of reactions for the thermal atomic layer deposition of Ru on itself. The slab was cut from the crystal at rev-vdW-DF2's lattice (a = 2.711, c = 4.276 Å), and is 7.2 Å thick, with its lowest 50% of atoms held. It has narrow (0001) terraces, between steps of both close-packed sorts. In rev-vdW-DF2's tests of this slab with Cl, CO and an adatom, a finer k-mesh than the energies' moved an energy of adsorption by up to 0.01 eV (0.6%), a wider cell (where the site was the same) by 0.01 eV (0.6%), and more held layers by 0.13 eV (7.0%), where the percentages are of those energies' mean size.", "method": "Plane-wave PAW DFT in our DFT code. rev-vdW-DF2 made the structures and vibrations, from starts that learned potentials proposed, and r²SCAN+rVV10, optB88-vdW and RPBE are single points on those structures. optB88-vdW is close kin to rev-vdW-DF2, so their agreement shows little, and RPBE has no dispersion, so it binds large fragments too weakly. A star marks what is adsorbed. Each fragment is alone in its cell on a clean face, where a film that grows is crowded and rough. Energies are electronic, with no zero-point energy unless they say so. The slab is Ru100, with its lowest 50 atoms held, in a cell of 1.69 nm² by 25 Å, with a dipole correction. Its k-mesh is 2×2 shifted for structures and 2×2 shifted for energies, which are extrapolated from a Gaussian smearing of 0.2 eV. Each energy had a search for lower electronic states. rev-vdW-DF2's also tested for a magnet, and the other methods have spin only where it found one. Wavenumbers are with the slab held still, so by the reduced mass the stretch of a bond to one of its atoms is too low, by up to about half where that atom is much the lighter. Reactants and products are each at their lowest found, and apart, from runs that aren't among those timed here. For a metal complex that any cycle doses, a whole silane, H2, O2, O3 and N2O, that is only among the forms in which it lands from the gas. Atoms count as bonded within 1.22 times the sum of their covalent radii plus 0.1 Å, and hollows of different stacking aren't told apart.", "search": "The learned potential PET-MAD began 64 scans, and refined the lowest. Another learned potential climbed from 32 copies of the lowest tops. DFT tried 3 of the lowest paths, and a lower one may exist. Moves between sites and conformers are taken to be faster than the step. One calculator jumped between all these structures, which is the likely cause of any warning on its trajectory's energy.", "known_errors": ["Against 15 barriers of small molecules on Ru, Rh, Ir and NiAl, derived from measurements (three are those of functionals that match molecular beams, one of them RPBE), the mean absolute error was 0.41 eV (46% of the mean size) in rev-vdW-DF2, 0.50 (55%) in r²SCAN+rVV10, 0.35 (39%) in optB88-vdW and 0.16 (18%) in RPBE. On average rev-vdW-DF2 put the 7 from the gas 0.56 eV (77%) too low, the 5 splittings on the surface 0.29 eV (31%) too low and the 3 recombinations 0.28 eV (22%) too high. In rev-vdW-DF2, 29 differences between them of over 0.2 eV (0.87 on average) were 58% off, and 86% had the right sign. So rev-vdW-DF2 missed our pass mark (0.2 eV and 25%, with differences under 50% off and 85% right in sign). RPBE met it. Trends between faces are barely tested. No measured case had a halogen, a precursor or a large ligand, or was on Mo or a silicide.", "In all 26 whole reactions that were checked against tabulated enthalpies (of metal halides, carbonyls and RuO₄), all four methods put the way from the gaseous precursor to the film too far uphill, by a mean 1.6 to 1.9 eV a molecule (47% to 57% of the mean size). Their spread doesn't show this error, and how it's shared among the steps is unknown.", "A random 162 steps were searched again on PET-MAD alone, about three times as hard and from another seed. In rev-vdW-DF2 its top was over 0.1 eV lower (about 14% of a typical barrier) in 24, and that much higher in 11. Only 10 of the lower ones were converged saddles that lead to the products, and those were at most 0.5 eV lower.", "As a test of the program alone, VASP made r²SCAN+rVV10 single points on the same structures for 1099 steps of smaller fragments without spin. Its barriers differed from our DFT code's by a mean 0.004 eV (0.6% of their mean size), and by at most 0.03."], "outcome": "The top is a saddle that was converged on DFT's forces, with a negative curvature along its mode. DFT relaxations from its two sides gave the structures before and after it. Those could stop at 0.05 eV/Å, so either may be a shelf and no true minimum. The Ru–C distance is already 2.66 Å in the minimum before this saddle, which is past what counts as a bond. ", "top_above_the_reactants_eV": {"r²SCAN+rVV10": 2.46, "optB88-vdW": 2.07, "RPBE": 2.13}, "reaction_energy_eV": {"rev-vdW-DF2": -0.6, "r²SCAN+rVV10": -0.59, "optB88-vdW": -0.67, "RPBE": -0.72, "range": "0.13 eV, 20% of their mean size (0.08 eV without RPBE)", "signs": "agree"}, "rates": {"about": "By transition-state theory, at kT/h over the highest in free energy of the top and the two sides, with no tunnelling, diffusion or count of equivalent paths. Where two fragments meet, a constant is per site, and is to be multiplied by both coverages. The adsorbate's atoms vibrate harmonically on a rigid slab, with imaginary modes and those under 50 cm⁻¹ raised to that, which understates the entropy of what is loosely bound.", "°C": [200, 300, 400], "forward": {"rev-vdW-DF2_zero_point_change_to_the_top_eV": 0.02, "rev-vdW-DF2_prefactor_over_the_top_at_300_°C_per_s": "1.2e+13", "log10_rate_constant_per_s": {"rev-vdW-DF2": [-11.4, -7.1, -4.1], "r²SCAN+rVV10": [-13.4, -8.7, -5.5], "optB88-vdW": [-9.2, -5.3, -2.5], "RPBE": [-9.9, -5.8, -3.0], "range": [4.2, 3.4, 3.0], "range_without_RPBE": [4.2, 3.4, 3.0]}}, "backward": {"rev-vdW-DF2_zero_point_change_to_the_top_eV": -0.05, "rev-vdW-DF2_prefactor_over_the_top_at_300_°C_per_s": "4.6e+13", "log10_rate_constant_per_s": {"rev-vdW-DF2": [-16.5, -11.2, -7.4], "r²SCAN+rVV10": [-18.4, -12.7, -8.8], "optB88-vdW": [-15.0, -9.9, -6.4], "RPBE": [-16.2, -10.9, -7.2], "range": [3.4, 2.8, 2.4], "range_without_RPBE": [3.4, 2.8, 2.4]}}}, "in_rev-vdW-DF2": {"apart": {"Ru(C6H6)(chd)*": "Ru to 5 Ru; C to 2 Ru (×2); H to 1 Ru; C to 1 Ru (×4)", "O*": "O to 2 Ru", "Ru(chd)*": "Ru to 5 Ru; C to 1 Ru; C to 2 Ru", "cyclo[CH(O)CHCHCHCHCH]*": "O to 1 Ru; C to 1 Ru (×5)"}, "along_the_path": {"before": {"eV_against_the_top_on_the_structures_mesh": -1.41, "parting_Ru1–C26_Å": 2.66, "forming_C24–O28_Å": 2.89, "bonded": "Ru to 5 Ru; C to 1 Ru (×4); C to 2 Ru; H to 1 Ru; O to 3 Ru"}, "top": {"eV_against_the_top_on_the_structures_mesh": 0.0, "parting_Ru1–C26_Å": 3.42, "forming_C24–O28_Å": 1.83, "bonded": "Ru to 5 Ru; C to 1 Ru (×2); C to 2 Ru (×2); H to 1 Ru; O to 2 Ru"}, "after": {"eV_against_the_top_on_the_structures_mesh": -0.16, "parting_Ru1–C26_Å": 3.2, "forming_C24–O28_Å": 1.49, "bonded": "Ru to 5 Ru; C to 1 Ru (×2); C to 2 Ru (×2); H to 1 Ru; O to 2 Ru"}}, "at_the_top": {"bonds_to_the_slab_Å": {"Ru1–Ru(s)": [2.62, 2.65, 2.69, 2.7, 2.71], "C2–Ru(s)": [2.45], "C18–Ru(s)": [2.41, 2.41], "H19–Ru(s)": [1.92], "C20–Ru(s)": [2.39, 2.39], "C22–Ru(s)": [2.22], "O28–Ru(s)": [1.95, 2.07]}, "own_bonds_Å": {"Ru1–C2": 2.16, "Ru1–C4": 2.19, "C2–C4": 1.44, "C4–C6": 1.42, "C6–C8": 1.51, "C8–C11": 1.54, "Ru1–C14": 2.31, "C2–C14": 1.43, "C11–C14": 1.52, "C16–C18": 1.44, "C18–H19": 1.16, "C18–C20": 1.47, "C20–C22": 1.43, "C22–C24": 1.47, "C16–C26": 1.37, "C24–C26": 1.43}, "bader_charge_e": -0.95, "bader_charges_e": {"Ru1": 0.26, "C2": -0.18, "C4": -0.1, "C6": -0.11, "C8": 0.05, "C11": 0.05, "C14": -0.1, "C16": -0.05, "C18": -0.17, "C20": -0.16, "C22": -0.1, "C24": 0.16, "C26": -0.01, "O28": -0.82}, "work_function_eV": {"clean": 4.87, "with_it": 4.09}, "d_band_centre_of_the_bonded_atoms_when_clean_eV": -1.44, "largest_move_of_a_slab_atom_Å": 0.25, "wavenumbers_cm-1": "406i 73 80 87 96 109 126 131 143 158 170 194 234 241 248 276 315 353 389 417 427 460 520 530 542 555 573 615 697 755 775 778 819 824 844 862 865 878 885 910 913 930 961 984 993 995 1019 1025 1048 1081 1105 1113 1139 1147 1179 1207 1249 1272 1279 1292 1308 1349 1366 1380 1392 1414 1421 1448 1453 1514 2299 2534 2565 2890 2898 2911 2941 2982 3014 3021 3058 3070 3070 3185", "structure_Å": "Ru1 0.00 0.00 0.75; C2 1.59 -0.71 2.02; H3 2.67 -0.94 1.73; C4 0.60 -1.75 1.92; H5 0.82 -2.68 1.39; C6 -0.69 -1.41 2.39; H7 -1.50 -2.11 2.14; C8 -0.90 -0.62 3.66; H9 -1.05 -1.32 4.50; H10 -1.84 -0.05 3.58; C11 0.30 0.30 3.93; H12 0.94 -0.14 4.72; H13 -0.01 1.28 4.32; C14 1.17 0.47 2.69; H15 1.84 1.33 2.68; C16 -2.51 2.85 1.52; H17 -3.28 2.06 1.50; C18 -2.81 4.08 0.83; H19 -3.93 4.36 0.95; C20 -1.96 5.23 1.19; H21 -2.51 6.22 1.25; C22 -0.84 5.06 2.05; H23 -0.44 5.92 2.58; C24 -0.48 3.72 2.55; H25 0.13 3.68 3.46; C26 -1.42 2.68 2.33; H27 -1.30 1.73 2.85; O28 0.94 3.51 1.42; Ru(s) -0.71 1.26 -1.48; Ru(s) 0.60 -1.19 -1.51; Ru(s) -2.04 -1.03 -0.68; Ru(s) 1.20 2.29 -0.08; Ru(s) 2.55 -0.04 -0.14; Ru(s) -2.02 3.63 -1.41; Ru(s) -4.62 3.78 -0.75; Ru(s) -1.31 7.11 -0.13; Ru(s) 0.09 4.82 0.05"}}, "notes": ["Whatever has over nine atoms other than H is in a wider cell than the rest. Each energy is taken against its own cell's clean slab."], "doubts": ["Some of these results are doubtful; see the notes after them."], "notes_on_the_results": {"doubts": ["Ru(C6H6)(chd)* has a ring that lies on the slab, and holds its Ru by only one carbon, so it's well on the way to splitting."]}, "run_times": ["a search for a fragment's poses with the learned potential PET-MAD (127 atoms): 1,795 s on 16 vCPUs (AMD EPYC).", "a search for a step's saddles with the learned potential PET-MAD (128 atoms): 9,791 s on 16 vCPUs (Intel Xeon).", "rev-vdW-DF2 search for a saddle and its ends in our DFT code, with the learned potential PET-MAD choosing the steps, 3 runs (128 atoms): 874 to 20,754 s each on 16 vCPUs (AMD EPYC, Intel Xeon).", "rev-vdW-DF2 relaxation of a slab in our DFT code (100 atoms): 60 s on 16 vCPUs (AMD EPYC).", "rev-vdW-DF2 single point on a slab in our DFT code, with a search for lower electronic states, 3 runs (100 to 128 atoms): 44 to 951 s each on 16 vCPUs (AMD EPYC).", "r²SCAN+rVV10 single point on a slab in our DFT code, with a search for lower electronic states, 2 runs (100 to 128 atoms): 226 to 362 s each on 16 vCPUs (AMD EPYC).", "optB88-vdW single point on a slab in our DFT code, with a search for lower electronic states, 2 runs (100 to 128 atoms): 54 to 80 s each on 16 vCPUs (AMD EPYC).", "RPBE single point on a slab in our DFT code, with a search for lower electronic states, 2 runs (100 to 128 atoms): 59 to 133 s each on 16 vCPUs (Intel Xeon).", "searches for saddles and their ends with a learned potential, and not DFT (128 atoms): 35 s on one shared H100.", "rev-vdW-DF2 relaxation of a held top in our DFT code, with the learned potential PET-MAD choosing the steps (128 atoms): 323 s on 16 vCPUs (Intel Xeon).", "rev-vdW-DF2 force constants of an adsorbate by finite differences in our DFT code, 5 runs (128 atoms): 1,112 to 2,128 s each on 16 vCPUs (AMD EPYC, Intel Xeon)."]}